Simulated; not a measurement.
{"formula": "Hf6RhBi2", "space_group": "P-62m", "property": "plasma frequency and Fermi velocity", "method": {"name": "r²SCAN", "program": "The DFT code and BoltzTraP2 26.3.1", "known_error": "In our tests on 28 metals, its plasma frequencies missed the measured ones by 13% in the median and were mostly too high, most of all in the magnets Fe and FeSn, at 1.7 and 2.6 times the measured."}, "notes": ["BoltzTraP2 interpolated the bands from 247 irreducible k-points. The sums over the Fermi surface are at 300 K, without spin–orbit coupling. The plasma frequency is Drude's, unscreened. All electrons are taken to have one mean free path λ, which isn't calculated. Correlations that make electrons heavier are left out."], "values": {"plasma_frequency_eV": 3.43, "rms_fermi_velocity_1e5_m_per_s": 4.42, "resistivity_times_mean_free_path_1e-16_ohm_m2": 18.6, "lowest_plasma_frequency_eV": 1.84, "highest_plasma_frequency_eV": 5.35, "resistivity_times_mean_free_path_along_best_axis_1e-16_ohm_m2": 7.78, "resistivity_times_mean_free_path_along_worst_axis_1e-16_ohm_m2": 60.6}, "structure": {"cell": {"a": 7.893, "c": 3.634}, "sites": [["Hf", "3f", 0.3949, 0, 0], ["Hf", "3g", 0.7558, 0, 0.5], ["Rh", "1a", 0, 0, 0], ["Bi", "2d", "1/3", "2/3", 0.5]], "relaxed_in": "r²SCAN", "starting_structure": "a calculated one from the Open Quantum Materials Database"}, "ground_state": {"method": "r²SCAN", "program": "dft", "energy_above_hull_meV_per_atom": 0, "magnetic_order": "none"}, "notes_on_the_results": {"notes": ["The plasma frequency is 1.84 eV in the ab plane and 5.35 along c, with a root mean square of 3.43. On their own k-mesh, these sums have 0.50 states per eV and atom at the Fermi level.", "The resistivity times λ is 60.6 × 10⁻¹⁶ Ω m² in the ab plane and 7.78 along c, with a harmonic mean of 18.6."]}, "run_times": {"this_property": ["r²SCAN single point with band energies (9 atoms, 275 k-points, bands at 49 k-points): 29 s on 4 vCPUs (AMD EPYC).", "r²SCAN single point with band energies, 4 runs (9 atoms, 275 k-points): from 15 s (bands at 120 k-points) to 42 s (bands at 320 k-points) on 16 vCPUs (AMD EPYC), summing to 2.0 min.", "BoltzTraP2, band interpolation and Boltzmann transport, 3 runs (9 atoms, 9 bands): from 3 s (49 irreducible k-points) to 4 s (247 irreducible k-points) on 4 vCPUs (AMD EPYC), summing to 10 s.", "Together these used 34 vCPU-minutes."]}}